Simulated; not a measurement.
{"formula": "DyAgSe2", "space_group": "P2_12_12_1", "property": "effective masses", "method": {"name": "r²SCAN without spin–orbit coupling or phonons, as the bare bands' conductivity masses, averaged over each edge's carriers at 300 K", "program": "Our DFT code and BoltzTraP2 26.3.1", "known_error": "We have no test with 4f electrons in the core, and in our tests against HSE06 with spin–orbit coupling, r²SCAN's mean masses were 8% off for the electrons of 12 semiconductors and 13% off for the holes of nine, which were mostly too light."}, "notes": ["A carrier's mass is the harmonic mean over directions.", "The distance to the next band is the least at one k-point, among the states within 0.1 eV of the edge.", "Real 4f levels, which are left out, can lie within the gap, and then take the place of a band edge.", "The remaining notes are on the crystal's structure and ground state.", "A real form can lie above another if it is made at high pressure or temperature. DFT can also misrank two forms, as r²SCAN puts rutile above anatase, and hcp Co above bcc.", "Dy is calculated as trivalent, with its 4f electrons held in the core, so their moment and levels are left out. Its PAW file is pslibrary's, regenerated with an added f projector that was set by agreement with VASP.", "r²SCAN puts Cu's and Ag's filled d levels too high, so such a compound's gap is typically 0.6 to 1.1 eV too narrow, and can close."], "values": {"electron_mass_mₑ": 0.87, "electron_masses_by_direction_mₑ": {"along a": 0.42, "along b": 1.4, "along c": 2.7}, "electron_density_of_states_mass_mₑ": 1.6, "effective_density_of_conduction_states_at_300_K_per_cm3": 5e+19, "conduction_bottom_at": "Γ", "distance_to_the_next_conduction_band_eV": 0.0, "hole_mass_mₑ": 0.6, "hole_masses_by_direction_mₑ": {"along b": 0.47, "along c": 0.6, "along a": 0.84}, "hole_density_of_states_mass_mₑ": 0.6, "effective_density_of_valence_states_at_300_K_per_cm3": 1.2e+19, "valence_top_at": "Γ", "distance_to_the_next_valence_band_eV": 0.25}, "structure": {"cell": {"a": 4.233, "b": 6.807, "c": 13.758}, "sites": [["Ag", "4a", 0.0056, 0.2061, 0.3739], ["Dy", "4a", 0.2268, 0.7058, 0.3724], ["Se", "4a", 0.2276, 0.5893, 0.7261], ["Se", "4a", 0.2328, 0.9906, 0.526]], "relaxed_in": "r²SCAN", "starting_structure": "a calculated one from the Materials Project"}, "ground_state": {"method": "r²SCAN", "program": "our DFT code", "energy_above_hull_meV_per_atom": 10, "magnetic_order_without_4f_moments": "none"}, "notes_on_the_results": {"notes": ["The remaining notes are on the crystal's structure and ground state.", "The crystal lies 10 meV per atom above another structure of this formula, one built by analogy with a form of DyAgTe₂, in space group P-42_1m."]}, "run_times": {"this_property": ["Our DFT code, r²SCAN single point with band energies, 6 runs (16 atoms, 24 k-points): from 17 s (bands at 36 k-points) to 92 s (bands at 320 k-points) on 16 vCPUs (AMD EPYC), summing to 5.8 min.", "Our DFT code, r²SCAN single point with band energies (16 atoms, 24 k-points, bands at 1 k-point): 26 s on 4 vCPUs (AMD EPYC).", "BoltzTraP2, band interpolation and Boltzmann transport (16 atoms, 8 bands, 462 irreducible k-points): 20 s on 4 vCPUs (AMD EPYC).", "Together these used 97 vCPU-minutes."]}}